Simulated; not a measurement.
{"formula": "C14H14Cl2N4Pb", "space_group": "P2/c", "property": "orbital make-up of the electronic states", "method": {"name": "r²SCAN+rVV10, with Löwdin's projections of the states", "program": "our DFT code", "known_error": "In our tests on 61 crystals, our DFT code and VASP agreed within 0.05 eV on a centre and 1 point on a share nine times in ten, but another choice of orbitals often changes a share by 10 to 60% of itself, and typically moves a centre by 0.1 eV, or by 0.3 for an early metal's d and 0.7 for a metal's p."}, "notes": ["Our DFT code projects the states on free atoms' orbitals, made orthogonal by Löwdin's method, and our own script averages over energy, so counts and shares are approximate.", "A shell's centre is the mean energy of the middle 80% of its filled states, over all its element's atoms, and its marks are the means around their 10% and 90% points. Its count includes its share of the bonds, so a formally empty shell has one too.", "What a shell has below the lowest energy that is counted, as in the 2s bands of N, O and F, is left out, so its count can be short.", "Energies are from the valence-band top, and states are counted down to −12 eV, or −17 for Pb 6s. A shell may have gaps between its marks, so its centre is a mean and needn't be a level. Weight in a distant band can pull a mark far out, and the centre too.", "The shares of the highest filled and the lowest empty state are means over any states that are degenerate with them. Those within 0.3 eV can differ, since a flatter band nearby can outweigh that state.", "The rest of the states lies in shells that aren't named, such as most elements' outer s, or in no orbital, as between the atoms.", "These states are calculated without spin–orbit coupling, which would split Pb 6p.", "The remaining notes are on the crystal's structure and ground state.", "Without spin–orbit coupling, the gap in r²SCAN+rVV10 of a halide of Tl or Pb is typically about 10% too narrow."], "structure": {"cell": {"a": 12.891, "b": 4.008, "c": 15.9, "beta": 97.18}, "sites": [["Pb", "2e", 0, 0.0159, 0.25], ["C", "4g", 0.1484, 0.0441, 0.0837], ["C", "4g", 0.22, 0.0201, 0.5276], ["C", "4g", 0.2522, 0.2118, 0.6928], ["C", "4g", 0.312, 0.191, 0.5559], ["C", "4g", 0.3281, 0.2849, 0.6415], ["C", "4g", 0.3666, 0.1568, 0.4072], ["C", "4g", 0.3875, 0.276, 0.4968], ["N", "4g", 0.1634, 0.0511, 0.6648], ["N", "4g", 0.4658, 0.4592, 0.5281], ["H", "4g", 0.0762, 0.1764, 0.0628], ["H", "4g", 0.2017, 0.0612, 0.9627], ["H", "4g", 0.2607, 0.2877, 0.7589], ["H", "4g", 0.293, 0.2636, 0.3771], ["H", "4g", 0.3566, 0.1138, 0.9058], ["H", "4g", 0.3982, 0.4185, 0.6662], ["H", "4g", 0.4304, 0.2248, 0.372], ["Cl", "4g", 0.0955, 0.4734, 0.8635]], "relaxed_in": "r²SCAN+rVV10", "starting_structure": "a measured one from the Crystallography Open Database"}, "values": {"filled_shells": {"Pb 6s": {"electrons_per_atom": 2.0, "centre_eV": -5.64, "lower_mark_eV": -8.0, "upper_mark_eV": -0.1}, "Pb 6p": {"electrons_per_atom": 1.0, "centre_eV": -2.53, "lower_mark_eV": -4.4, "upper_mark_eV": -2.0}, "C 2p": {"electrons_per_atom": 2.8, "centre_eV": -5.15, "lower_mark_eV": -9.6, "upper_mark_eV": -1.5}, "N 2p": {"electrons_per_atom": 3.5, "centre_eV": -4.09, "lower_mark_eV": -9.3, "upper_mark_eV": -0.4}, "H 1s": {"electrons_per_atom": 0.7, "centre_eV": -5.66, "lower_mark_eV": -9.8, "upper_mark_eV": -3.3}, "Cl 3p": {"electrons_per_atom": 5.5, "centre_eV": -1.8, "lower_mark_eV": -3.1, "upper_mark_eV": -0.8}}, "shares_within_0.3_eV_of_the_valence_band_top_percent": {"N 2p": 43, "Cl 3p": 24, "Pb 6s": 10, "C 2p": 10, "H 1s": 1, "the rest": 12}, "shares_within_0.3_eV_of_the_conduction_band_bottom_percent": {"C 2p": 67, "N 2p": 27, "H 1s": 3, "the rest": 3}, "shares_of_the_highest_filled_state_percent": {"Cl 3p": 46, "N 2p": 22, "Pb 6s": 19, "C 2p": 6, "H 1s": 1, "the rest": 6}, "shares_of_the_lowest_empty_state_percent": {"C 2p": 68, "N 2p": 25, "H 1s": 3, "Pb 6p": 1, "the rest": 2}}, "ground_state": {"method": "r²SCAN+rVV10", "program": "our DFT code", "energy_above_hull_meV_per_atom": 223, "magnetic_order": "none"}, "run_times": {"this_property": ["Our DFT code, r²SCAN+rVV10 single point with density of states (70 atoms, 54 k-points, 280-point k-mesh for the density of states): 2.1 min on 16 vCPUs (AMD EPYC)."]}}